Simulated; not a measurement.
{"material": "amorphous SiO₂/largely crystalline HfO₂ with an oxide layer of 50% Al and 50% Ti, at 3.6×10¹⁴ cations/cm²", "family": "thinner and thicker dipole layers between amorphous silica and largely crystalline hafnia", "design": {"dopant": "Al", "codopant": "Ti", "share": 50, "cations": 4}, "added_cations_1e14_per_cm2": {"Al": 1.81, "Ti": 1.81}, "method": "Learned potentials made this structure. NEP89 quenched the two films, and PET-MAD relaxed them, and then, with every mass set to 25 u, melted the middle of the stack at 5000 K, held it at 3200 K for 4.5 ps, cooled it to 1400 K in 9 ps and then to 100 K, and relaxed it. r²SCAN at 500 eV (PAW, Γ point, dipole correction) then relaxed it for up to 12 steps, towards 0.12 eV/Å. Atoms tagged 0 stayed where the potentials put them, and those tagged 2 moved as one body. The undoped stacks' and crystalline oxides' values were calculated beforehand in the DFT code, with the same PAW files. A threshold shift is the vacuum step of a blank, which is the same stack with a layer of HfO₂, less this stack's. The blank's layer has as many cations as this one. What HSE06 adds to the blank is taken from a blank with eight. No cell was tested for whether bonds still join the silica to the hafnia.", "check_against_measurements": "At this dose the method failed its check. With La, Al and Y, mean shifts from the blank were 0.165 V off, where predicting no shift gives 0.166, though the three came out in the measured order. From the stack with no layer, which wasn't the check's zero, they were 0.05 V off. The measured values were interpolated or scaled from other doses, and the other elements and quantities are unchecked at this one. Measured with Al alone, in other stacks: +40 mV for each 10¹⁴/cm² (Suarez-Segovia et al., IEEE Electron Device Letters), and +0.12 V for 0.56 nm of its oxide (Zheng et al., IEEE Transactions on Electron Devices, 2022). Measured with Ti alone, in other stacks: about +0.25 V for 1 nm of its oxide (Maeng et al., Applied Physics Letters 96, 082905, 2010).", "limits": "There is no silicon channel, gate metal or fixed charge, and the layer was put at the interface by hand. The potentials have no explicit long-range electrostatics. PET-MAD's energies favour large dipoles more than r²SCAN's do, so it probably exaggerates differences between layers. The slab's free faces can set its gap. The melt's height is fixed by an assumed volume for each oxide, which the added thickness mostly repeats.", "note": "This is one small glass. Its step scatters from glass to glass by 0.6 to 1.2 V, depending on the layer, so only the mean of many is a prediction. A state's shares are as the DFT code divides it among the atoms, and another division would give other shares.", "zero_of_the_shifts": "The blank only adds HfO₂ to HfO₂, which should shift nothing, yet its vacuum step lies 0.21 ± 0.05 V from that of the stack with no layer, for an unknown cause. So the zero of these shifts is unsure by about that much, and those from the blank were mostly more negative than the measured ones.", "threshold_shift_of_all_cells_V": {"mean": 0.027, "standard_error": 0.071, "cells": 127, "mean_from_the_stack_with_no_layer": 0.244}, "r2SCAN": {"vacuum_step_hafnia_less_silica_eV": -2.626, "slab_gap_eV": 3.069, "highest_filled_state_shares": {"Si": 0.03, "O": 0.96, "Hf": 0.0, "Ti": 0.0, "Al": 0.01}, "lowest_empty_state_shares": {"Si": 0.0, "O": 0.19, "Hf": 0.04, "Ti": 0.77, "Al": 0.0}, "threshold_shift_V": 1.081, "largest_force_left_eV_per_angstrom": 0.119, "dopants": {"Al": {"effective_coordination_number": 3.9, "oxygen_bond_angstrom": 1.748, "share_of_its_oxygens_on_Si": 0.62, "share_of_its_oxygens_on_Hf": 0.25}, "Ti": {"effective_coordination_number": 4.01, "oxygen_bond_angstrom": 1.856, "share_of_its_oxygens_on_Si": 0.44, "share_of_its_oxygens_on_Hf": 0.67}}, "Si_O_Si_bridges": 40, "oxygens_on_one_Si": 17, "O_O_bonds": 0}, "structure_from_the_learned_potentials": {"cell_angstrom": [10.5, 10.5, 28.0], "elements": "Si O Si Si Si O O O O Si O O Si O O O O O Si O O Si O O Si Si O Si O Si O O O O Si O O Si O Si O O O Si Si O Si Si Si O Si O O O Si O O O O O O O O Si O O O O O Si O O O Hf Hf Hf Hf Hf Hf O Hf O Hf O O O O O Hf Hf O O O O Hf O O O Hf O O O O O Hf O O O O Hf Hf Hf Hf O O O O O O O O Hf O Hf O O O Hf O O O O Hf O O O O Hf O Hf O O Hf O O O O Ti Al Al O Ti O O O", "tags": "11110110001110111110001100100110001001000111100100111100011001000011011112122121111121212221122221111212121121221211221111211221112211222222122211111111111", "positions_angstrom": [[8.079, 9.113, 12.129], [9.284, 10.159, 11.842], [5.387, 8.804, 10.95], [2.111, 6.998, 9.628], [8.864, 7.868, 6.584], [9.949, 2.193, 12.431], [1.081, 5.73, 9.554], [5.533, 2.681, 6.921], [7.373, 4.471, 6.281], [2.384, 2.802, 9.137], [1.274, 2.472, 14.466], [9.373, 4.486, 10.422], [10.24, 5.2, 15.553], [10.433, 10.126, 8.812], [6.093, 4.636, 14.254], [8.798, 1.364, 10.053], [8.36, 7.943, 10.985], [3.066, 1.645, 9.999], [7.574, 7.526, 9.575], [9.747, 3.645, 5.632], [7.304, 3.575, 8.725], [9.928, 2.061, 6.012], [7.51, 1.32, 12.711], [0.266, 1.136, 16.924], [4.35, 5.27, 9.041], [6.373, 3.944, 7.432], [2.101, 7.677, 11.056], [0.784, 9.171, 7.8], [3.167, 4.187, 8.922], [3.584, 9.39, 14.911], [8.726, 5.718, 15.298], [6.188, 0.344, 5.903], [8.029, 0.079, 7.748], [1.421, 7.861, 8.486], [0.011, 4.568, 9.29], [2.064, 2.247, 7.674], [4.922, 0.519, 8.255], [5.616, 3.358, 11.138], [10.311, 8.581, 6.663], [8.949, 4.845, 6.414], [3.718, 6.763, 9.121], [5.108, 9.906, 14.591], [5.561, 1.98, 10.29], [7.822, 4.454, 10.016], [4.496, 0.882, 9.778], [1.906, 10.106, 7.117], [2.13, 1.106, 6.54], [8.833, 1.217, 11.712], [5.07, 1.144, 6.755], [5.334, 5.141, 7.773], [5.047, 3.438, 14.065], [4.35, 9.996, 10.565], [10.265, 3.863, 16.569], [7.334, 5.951, 9.714], [7.746, 10.481, 6.142], [3.649, 1.097, 5.957], [9.071, 6.394, 5.909], [5.01, 4.689, 10.423], [4.88, 3.031, 12.523], [9.815, 1.931, 7.642], [0.899, 1.515, 5.542], [3.88, 0.751, 16.928], [9.45, 4.824, 7.971], [9.256, 0.728, 8.58], [8.181, 7.773, 8.069], [7.981, 8.925, 5.702], [4.739, 7.649, 11.821], [7.169, 3.765, 11.331], [8.751, 1.072, 5.425], [10.202, 2.682, 13.951], [6.147, 8.282, 9.602], [0.878, 3.218, 9.589], [1.327, 5.801, 15.32], [7.076, 9.117, 22.146], [5.268, 7.392, 17.306], [8.826, 6.533, 21.047], [5.324, 1.281, 21.044], [3.397, 4.61, 18.433], [5.324, 6.531, 21.048], [7.25, 8.408, 17.053], [7.024, 4.823, 18.488], [7.922, 9.214, 13.785], [8.906, 2.245, 17.023], [1.708, 6.266, 18.856], [1.823, 10.412, 22.515], [2.587, 5.697, 12.808], [0.079, 5.124, 20.568], [1.952, 8.883, 18.434], [0.076, 9.12, 22.147], [1.824, 6.531, 21.051], [0.072, 10.374, 20.562], [1.902, 0.856, 18.914], [1.641, 3.718, 18.65], [3.573, 10.369, 20.56], [0.075, 3.868, 22.149], [7.076, 2.394, 20.757], [1.823, 2.718, 22.572], [5.423, 6.296, 18.972], [6.863, 0.337, 14.344], [3.468, 3.13, 16.956], [7.196, 3.503, 16.696], [8.826, 7.969, 22.574], [3.642, 8.586, 16.434], [5.324, 10.41, 22.517], [7.126, 10.082, 18.395], [0.076, 7.65, 20.756], [10.484, 8.683, 16.94], [3.551, 3.867, 14.54], [8.823, 10.41, 22.521], [3.572, 10.103, 18.493], [8.826, 1.282, 21.046], [3.575, 9.118, 22.145], [0.209, 10.197, 18.411], [1.825, 7.971, 22.575], [5.527, 1.018, 18.845], [8.656, 6.305, 18.848], [7.077, 10.368, 20.561], [3.574, 7.644, 20.759], [5.302, 8.979, 18.579], [8.914, 8.978, 18.84], [3.551, 6.16, 17.11], [5.323, 2.204, 17.109], [0.074, 2.402, 20.754], [2.103, 1.66, 16.157], [6.55, 5.921, 16.78], [7.076, 7.644, 20.757], [8.822, 5.16, 22.518], [1.769, 7.322, 17.122], [8.833, 0.964, 18.721], [6.553, 9.587, 11.781], [5.325, 2.718, 22.571], [3.571, 5.117, 20.565], [0.016, 4.78, 18.524], [7.178, 0.771, 16.62], [7.072, 5.118, 20.563], [3.574, 2.395, 20.757], [5.323, 5.159, 22.521], [3.574, 3.866, 22.148], [8.826, 2.719, 22.574], [1.822, 1.283, 21.043], [5.526, 2.143, 14.966], [5.325, 7.969, 22.571], [7.075, 3.866, 22.146], [1.825, 5.161, 22.527], [8.791, 3.659, 18.651], [10.377, 6.265, 17.049], [2.448, 0.055, 15.064], [2.006, 4.623, 13.998], [7.208, 4.913, 15.496], [3.129, 7.386, 12.418], [10.39, 4.353, 14.0], [8.936, 7.712, 17.525], [9.05, 2.106, 14.947], [5.319, 3.708, 18.558], [3.016, 8.274, 13.919]]}, "structure_after_r2SCAN": {"cell_angstrom": [10.5, 10.5, 28.0], "elements": "Si O Si Si Si O O O O Si O O Si O O O O O Si O O Si O O Si Si O Si O Si O O O O Si O O Si O Si O O O Si Si O Si Si Si O Si O O O Si O O O O O O O O Si O O O O O Si O O O Hf Hf Hf Hf Hf Hf O Hf O Hf O O O O O Hf Hf O O O O Hf O O O Hf O O O O O Hf O O O O Hf Hf Hf Hf O O O O O O O O Hf O Hf O O O Hf O O O O Hf O O O O Hf O Hf O O Hf O O O O Ti Al Al O Ti O O O", "tags": "11110110001110111110001100100110001001000111100100111100011001000011011112122121111121212221122221111212121121221211221111211221112211222222122211111111111", "positions_angstrom": [[8.283, 9.012, 12.066], [9.454, 10.063, 11.702], [5.511, 8.871, 10.998], [2.117, 6.996, 9.622], [8.864, 7.868, 6.584], [10.27, 2.023, 12.231], [1.086, 5.734, 9.559], [5.533, 2.681, 6.921], [7.373, 4.471, 6.281], [2.384, 2.802, 9.137], [1.671, 2.286, 14.219], [9.383, 4.514, 10.418], [10.609, 5.02, 15.296], [10.433, 10.126, 8.812], [6.389, 4.443, 14.067], [8.813, 1.361, 10.028], [8.455, 7.85, 10.935], [3.093, 1.654, 10.003], [7.599, 7.505, 9.555], [9.747, 3.645, 5.632], [7.304, 3.575, 8.725], [9.928, 2.061, 6.012], [7.771, 1.282, 12.671], [0.633, 0.969, 16.715], [4.35, 5.27, 9.041], [6.373, 3.944, 7.432], [2.146, 7.646, 11.072], [0.784, 9.171, 7.8], [3.167, 4.187, 8.922], [3.808, 9.186, 14.78], [9.094, 5.52, 15.036], [6.188, 0.344, 5.903], [8.029, 0.079, 7.748], [1.421, 7.861, 8.486], [0.018, 4.575, 9.28], [2.064, 2.247, 7.674], [4.922, 0.519, 8.255], [5.656, 3.359, 11.063], [10.311, 8.581, 6.663], [8.949, 4.845, 6.414], [3.718, 6.763, 9.121], [5.301, 9.68, 14.386], [5.621, 2.017, 10.179], [7.837, 4.466, 9.996], [4.532, 0.912, 9.768], [1.906, 10.106, 7.117], [2.13, 1.106, 6.54], [9.033, 1.131, 11.632], [5.07, 1.144, 6.755], [5.334, 5.141, 7.773], [5.282, 3.3, 13.941], [4.492, 10.085, 10.665], [10.675, 3.682, 16.314], [7.297, 5.946, 9.694], [7.746, 10.481, 6.142], [3.649, 1.097, 5.957], [9.071, 6.394, 5.909], [5.012, 4.701, 10.423], [4.927, 2.924, 12.427], [9.815, 1.931, 7.642], [0.899, 1.515, 5.542], [4.248, 0.564, 16.699], [9.45, 4.824, 7.971], [9.256, 0.728, 8.58], [8.181, 7.773, 8.069], [7.981, 8.925, 5.702], [4.849, 7.703, 11.832], [7.188, 3.78, 11.314], [8.751, 1.072, 5.425], [10.596, 2.494, 13.731], [6.232, 8.357, 9.64], [0.883, 3.224, 9.599], [1.667, 5.654, 15.037], [7.473, 8.887, 21.876], [5.656, 7.185, 17.058], [9.223, 6.302, 20.778], [5.721, 1.051, 20.775], [3.793, 4.423, 18.18], [5.721, 6.3, 20.779], [7.634, 8.219, 16.801], [7.429, 4.615, 18.216], [8.214, 9.057, 13.714], [9.292, 2.048, 16.77], [2.105, 6.053, 18.579], [2.22, 10.182, 22.246], [2.923, 5.501, 12.533], [0.476, 4.894, 20.298], [2.284, 8.666, 18.188], [0.472, 8.889, 21.877], [2.221, 6.301, 20.782], [0.469, 10.143, 20.293], [2.291, 0.635, 18.65], [2.034, 3.515, 18.402], [3.97, 10.138, 20.291], [0.472, 3.637, 21.879], [7.473, 2.164, 20.487], [2.22, 2.487, 22.303], [5.809, 6.085, 18.705], [7.037, 0.143, 14.15], [3.865, 2.93, 16.783], [7.582, 3.309, 16.434], [9.223, 7.738, 22.304], [3.982, 8.432, 16.311], [5.721, 10.179, 22.248], [7.497, 9.868, 18.134], [0.473, 7.42, 20.487], [10.839, 8.492, 16.66], [3.84, 3.808, 14.505], [9.22, 10.18, 22.252], [3.933, 9.86, 18.212], [9.223, 1.052, 20.777], [3.972, 8.887, 21.876], [0.586, 9.98, 18.141], [2.222, 7.741, 22.306], [5.914, 0.796, 18.607], [9.053, 6.098, 18.59], [7.474, 10.137, 20.292], [3.971, 7.413, 20.49], [5.689, 8.76, 18.337], [9.3, 8.764, 18.59], [3.938, 5.968, 16.835], [5.698, 1.997, 16.909], [0.471, 2.171, 20.484], [2.461, 1.519, 15.962], [6.945, 5.728, 16.523], [7.473, 7.414, 20.488], [9.219, 4.929, 22.249], [2.156, 7.122, 16.836], [9.186, 0.746, 18.459], [6.73, 9.567, 11.861], [5.722, 2.487, 22.301], [3.968, 4.886, 20.296], [0.418, 4.579, 18.255], [7.484, 0.569, 16.358], [7.469, 4.888, 20.293], [3.971, 2.164, 20.488], [5.72, 4.928, 22.251], [3.97, 3.636, 21.879], [9.223, 2.488, 22.305], [2.219, 1.053, 20.773], [5.758, 1.963, 14.772], [5.722, 7.738, 22.302], [7.472, 3.635, 21.877], [2.222, 4.93, 22.258], [9.191, 3.456, 18.394], [10.756, 6.072, 16.79], [2.688, -0.146, 14.95], [2.343, 4.451, 13.745], [7.579, 4.714, 15.234], [3.256, 7.27, 12.343], [10.762, 4.164, 13.76], [9.318, 7.517, 17.264], [9.474, 1.936, 14.748], [5.73, 3.514, 18.33], [3.141, 7.996, 13.94]]}, "run_times": ["melt and quench of 2 cells with the learned potential PET-MAD, 64 runs (155 atoms): 1,878 to 4,129 s each on 4 vCPUs (AMD EPYC, Intel Xeon).", "r²SCAN relaxation, 128 runs (155 atoms): 105 to 705 s each on 16 vCPUs (AMD EPYC, Intel Xeon).", "HSE06 single point, 4 runs (155 atoms): 358 to 824 s each on 16 vCPUs (AMD EPYC, Intel Xeon)."]}